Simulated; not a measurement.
{"formula": "C11H10N4O3", "space_group": "P-1", "property": "refractive index and optical absorption", "method": {"name": "r²SCAN+rVV10 by independent particles, moved to HSE06's gap, without excitons, local fields, phonons or spin–orbit coupling", "program": "dft", "known_error": "In our tests on three crystals of molecules or rare-gas atoms the refractive index was 6 to 9% too high, partly because their relaxed cells are denser than the measured ones."}, "notes": ["Local fields, which are strong in a molecule or a molecular ion, would lower the index most along its bonds, and can halve the birefringence, though they hardly changed a carbonate's.", "The onsets rest on HSE06's gap, which is too narrow in such crystals, and leave out excitons, which lower a real edge and so take back much of that error, or reverse it. In our two tests, that gap lay 0.3 and 0.4 eV above the measured edge of absorption.", "Coordinates of k are in the reciprocal axes of the conventional cell.", "The remaining notes are on the crystal's structure and ground state.", "In a crystal of molecules, the gap in r²SCAN+rVV10 was typically 35 to 45% narrower than by G₀W₀ in our tests."], "structure": {"cell": {"a": 7.719, "b": 7.884, "c": 10.121, "alpha": 75.41, "beta": 76.74, "gamma": 61.11}, "sites": [["C", "2i", 0.0007, 0.4402, 0.1841], ["C", "2i", 0.0249, 0.4295, 0.7359], ["C", "2i", 0.0769, 0.803, 0.8699], ["C", "2i", 0.1101, 0.6647, 0.7772], ["C", "2i", 0.2425, 0.6384, 0.6556], ["C", "2i", 0.238, 0.8899, 0.3305], ["C", "2i", 0.2597, 0.5077, 0.5787], ["C", "2i", 0.3305, 0.1271, 0.3891], ["C", "2i", 0.3623, 0.9806, 0.3031], ["C", "2i", 0.4109, 0.7242, 0.1525], ["C", "2i", 0.4669, 0.1834, 0.8768], ["H", "2i", 0.0569, 0.6565, 0.2413], ["H", "2i", 0.1056, 0.4198, 0.0912], ["H", "2i", 0.1154, 0.9229, 0.4135], ["H", "2i", 0.1717, 0.9795, 0.9089], ["H", "2i", 0.1722, 0.298, 0.5584], ["H", "2i", 0.3209, 0.8561, 0.7719], ["H", "2i", 0.3301, 0.7186, 0.6203], ["H", "2i", 0.3551, 0.4795, 0.4819], ["H", "2i", 0.3477, 0.2111, 0.9621], ["H", "2i", 0.4325, 0.6189, 0.091], ["O", "2i", 0.064, 0.1646, 0.0356], ["O", "2i", 0.1852, 0.1584, 0.4851], ["O", "2i", 0.4419, 0.208, 0.3606], ["N", "2i", 0.1535, 0.4066, 0.6204], ["N", "2i", 0.2008, 0.8827, 0.8467], ["N", "2i", 0.2633, 0.7605, 0.2561], ["N", "2i", 0.4899, 0.0566, 0.8013]], "relaxed_in": "r²SCAN+rVV10", "starting_structure": "a measured one from the Crystallography Open Database"}, "values": {"refractive_index_at_long_wavelengths": 1.76, "electronic_permittivity": 3.09, "refractive_index_at_589_nm": 1.8, "refractive_index_at_589_nm_by_polarisation": {"at 55° from c": 1.48, "at 31° from a": 1.93, "at 36° from c": 1.95}, "birefringence_at_long_wavelengths": 0.432, "birefringence_at_589_nm": 0.471, "abbe_number": 25, "onset_of_direct_absorption_at_1_per_μm_eV": 4.35, "onset_above_band_gap_eV": 0.58, "onset_of_direct_absorption_at_10_per_μm_eV": 4.69, "direct_absorption_at_589_nm_per_μm": 0, "efficiency_of_an_ideal_solar_cell_0.5_μm_thick_by_direct_absorption_percent": 0.1}, "ground_state": {"method": "r²SCAN+rVV10", "program": "dft", "energy_above_hull_meV_per_atom": 219, "magnetic_order": "none"}, "notes_on_the_results": {"notes": ["Every transition is moved up by 1.18 eV, which makes the least direct gap 3.78 eV, as in HSE06. That is also its band gap, to within 0.02 eV.", "The transition across r²SCAN+rVV10's least direct gap, at the zone-boundary point k = (0, 0.5, 0), is forbidden or nearly so: its Kane energy 2|p|²/m is under 0.01 eV. The first transition at that point whose mean Kane energy is 1 eV or more lies 1.73 eV higher.", "Direct absorption that is under 1 per μm, but can still matter in a thick piece, begins at the least direct gap of 3.78 eV.", "Some polarisation reaches 1 per μm at 4.09 eV, and at 4.58 eV all of them do, a spread of 0.49 eV. The first polarisation lies at 47° from c and the last at 29° from b, 55° apart. In between, the strongest absorption falls back to 0.54 per μm, at 4.28 eV.", "Up to 11 eV, the mean ε₂, smoothed by 0.1 eV, has peaks of 3.8 at 5.6 eV, 3.8 at 6.3 eV, 2.9 at 7.2 eV and 2.5 at 7.8 eV.", "The remaining notes are on the crystal's structure and ground state.", "Its volume ends 5% smaller than in the measured structure from which it began. The calculation leaves out thermal and zero-point expansion."]}, "run_times": {"this_property": ["HSE06 single point with band energies (56 atoms, 18 k-points, bands at 9 k-points): 89 s on 32 vCPUs (Intel Xeon).", "r²SCAN+rVV10 single point with independent-particle optics (56 atoms, 48 k-points, 222 bands, k·p interpolation between the k-points): 75 s on 16 vCPUs (Intel Xeon).", "r²SCAN+rVV10 single point with independent-particle optics (56 atoms, 48 k-points, 1 k-point for the optics, 77 empty bands): 42 s on 16 vCPUs (Intel Xeon).", "Together these used 79 vCPU-minutes."]}}